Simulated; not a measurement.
{"formula": "Ba3Pd4As4", "space_group": "C2/m", "property": "Bader charges", "method": {"name": "r²SCAN, with Bader's analysis of the density", "program": "our DFT code", "known_error": "In our tests on over 100 crystals, our DFT code's and VASP's mean charges of an element differed by 0.01 e in the median, and by about 0.3 e at most, in perchlorates, where our DFT code's match a calculation with all the electrons."}, "notes": ["Sites are numbered by element in the order of the structure's list, and are given only where an element's atoms differ by 0.05 e or more.", "A Bader charge is not an oxidation state: in a salt it's usually smaller, and in an alloy it also counts how the atoms share the space.", "Our own script averages the atoms' charges, and gives any maximum of the density on a bond between two like atoms of a non-metal or metalloid to those atoms.", "Electrons between the atoms, as in an electride, count as an atom's unless the density has a maximum there."], "structure": {"cell": {"a": 25.554, "b": 4.463, "c": 4.639, "beta": 100.32}, "sites": [["Ba", "2a", 0, 0, 0], ["Ba", "4i", 0.3514, 0, 0.8533], ["Pd", "4i", 0.1, 0, 0.5946], ["Pd", "4i", 0.249, 0, 0.218], ["As", "4i", 0.2007, 0, 0.6842], ["As", "4i", 0.4485, 0, 0.4483]], "relaxed_in": "r²SCAN", "starting_structure": "a calculated one from the Alexandria database"}, "values": {"mean_charges_e": {"Ba": 1.31, "Pd": -0.41, "As": -0.57}, "charges_of_unlike_sites_e": {"Pd1": -0.54, "Pd2": -0.28, "As1": -0.39, "As2": -0.75}, "mean_basin_volumes_Å3": {"Ba": 25.6, "Pd": 21.9, "As": 23.9}}, "ground_state": {"method": "r²SCAN", "program": "our DFT code", "energy_above_hull_meV_per_atom": 14, "magnetic_order": "none"}, "notes_on_the_results": {"notes": ["The remaining notes are on the crystal's structure and ground state.", "Another structure of this formula, one built by analogy with a form of Sr₃Pd₄As₄, in space group Pmmm, lies 14 meV per atom below the crystal."]}, "run_times": {"this_property": ["Our DFT code, r²SCAN single point with Bader charges (11 atoms, 392 k-points): 20 s on 16 vCPUs (AMD EPYC)."]}}